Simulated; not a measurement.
{"formula": "Nb6RhPd", "space_group": "Pm-3", "property": "surface energy and work function", "of": {"face": "(1 0 0)", "terminations": ["Nb2Rh, with Nb at 1.28 Å beneath it as cut", "Nb, with Nb2Pd at 1.30 Å beneath it as cut"]}, "method": {"name": "r²SCAN on a slab", "program": "dft", "known_error": "In our r²SCAN tests, work functions were 0.2 eV too low on average and up to 0.7 (37 faces of 16 crystals), and five elements' mean surface energies within 21% of measurement; compounds' are untested."}, "notes": ["The surface stress is rough: in our test on one face of a metal, it went from 0.8 to 1.9 N/m with the mesh and the thickness.", "The cut breaks 33.8 Nb–Nb (2.56 to 3.16 Å), 15.0 Nb–Rh (2.88 Å) and 7.5 Nb–Pd (2.89 Å) bonds per nm², for the two new faces together.", "The slab's two sides differ, so its energy and stress are their means, and any pair of numbers is in the order of the terminations.", "The slab is bare and stoichiometric. A learned potential (PET-OMat) chose its cut and starting positions, from which r²SCAN relaxed it, with its middle held. A reconstruction may have been missed, and no other thickness was tried."], "structure": {"cell": {"a": 5.16}, "sites": [["Nb", "6f", 0.2482, 0, 0.5], ["Rh", "1a", 0, 0, 0], ["Pd", "1b", 0.5, 0.5, 0.5]], "relaxed_in": "r²SCAN", "starting_structure": "a calculated one from the Materials Project", "slab": {"atoms": 24, "thickness_A": 15.5, "surface_cell": {"a": 5.16, "b": 5.16, "gamma": 90.0}}}, "values": {"mean_surface_energy_J_per_m2": 2.59, "work_function_eV": [4.31, 3.78], "mean_tensile_surface_stress_averaged_over_directions_N_per_m": 3.0, "outer_atoms_move_out_from_slab_middle_A": [{"Nb": -0.11, "Rh": -0.26}, {"Nb": -0.15}]}, "ground_state": {"method": "r²SCAN", "program": "dft", "energy_above_hull_meV_per_atom": 14, "magnetic_order": "none"}, "notes_on_the_results": {"notes": ["Another cut of this face gives 2.54 J/m², as the mean of its two sides."]}, "run_times": {"this_property": ["The learned potential PET-OMat, first guess at the structure, which DFT may not use (8 atoms): 7 s on 4 vCPUs (AMD EPYC).", "The learned potential PET-OMat, screening and relaxations of candidate slabs, 3 runs (at most 112 atoms): from 40 s (1 face) to 2.6 min (9 faces) on 16 vCPUs (AMD EPYC), summing to 4.3 min.", "r²SCAN relaxation in a fixed cell, 7 runs (cell with vacuum): from 28 s (24 atoms, 35 k-points, 6 steps) to 7.5 min (64 atoms, 15 k-points, 7 steps) on 16 vCPUs, summing to 13 min.", "r²SCAN single point, 9 runs: from 23 s (32 atoms, 64 k-points, cell with vacuum) to 2.0 min (64 atoms, 40 k-points, cell with vacuum) on 16 vCPUs, summing to 7.8 min.", "r²SCAN single point, 3 runs (8 atoms): from 56 s (1,573 k-points) to 2.2 min (1,408 k-points) on 4 vCPUs (Intel Xeon), summing to 4.8 min.", "Together these used 6.9 vCPU-hours.", "These runs were for 7 cuts of its faces together."]}}